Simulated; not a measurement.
{"material": "amorphous Ge₃₀Se₅₀Te₂₀", "nominal_atomic_percent": {"Ge": 30.0, "Se": 50.0, "Te": 20.0}, "how_its_cells_were_made": "A learned potential (a NEP) cooled 6 melts of about 100 atoms (starting temperature 1200 K) at 0.7 K/ps, under 0.3 GPa, and another, PET-MAD, annealed them. VASP, in r²SCAN+rVV10 without spin, then relaxed each glass's atoms and volume at 0 K. The melts were cooled under a load, which was chosen to bring six trial glasses near their measured densities. So fast a quench leaves more disorder than a real glass has, and the composition may really crystallise or unmix.", "cells": 6, "density": {"method": "The volume that VASP's r²SCAN+rVV10 gave after the learned potential's quench.", "known_error": "It was about 4% under the measured density in 32 chalcogenide glasses and films.", "g_per_cm3": 4.54}, "thermal_conductivity": {"method": "Calculated by the harmonic theory of Allen and Feldman, in r²SCAN+rVV10 without spin, by our plane-wave PAW DFT code. That relaxed each cell's atoms again at its volume, to 0.003 eV/Å, and found its force constants by perturbation theory, at 300 eV and Γ. They were interpolated to 4×4×4 wavevectors, with the long-ranged forces of the Born charges. A mode's diffusivity sums its couplings to the others by the heat flux, and we gave that sum's delta function a Gaussian's standard deviation of 0.36 to 0.37 meV, which is four spacings of the lower half of the modes. The modes have Bose–Einstein statistics, and the structure is frozen at every temperature. Anharmonicity, the long free paths of sound waves, any electrons' heat and a film's interfaces are left out.", "known_error": "It usually reads low, and it failed its check on changes. For about 35 chalcogenide glasses and films at room temperature, it gave a median of about 0.75 of the measured value, and 0.6 to 1.15 for eight in ten. Most bulk selenides read about 0.7, as did Ge₂Sb₂Te₅, the best-measured film, while one laboratory's films and two Te-rich glasses mostly read high. It followed the changes among bulk Ge–Ga–Se glasses, but among like tellurides it did worse than assuming none. Other temperatures are unchecked, and many such glasses soften or crystallise below 600 K.", "numerical_tests": "In tests on about ten chalcogenide cells, another k-point moved the value at 300 K by up to 4%, and the recommended 500 eV by about 1% at most. Leaving out the Born charges' forces lowered it by 2 to 6%. VASP's force constants, with our own sum, gave 7% more in one cell. Twice the atoms moved GeSe₂'s by −1 ± 3%.", "at_300_k_w_per_m_k": 0.14, "its_standard_error_over_the_cells": 0.003, "by_cell_at_300_k_w_per_m_k": {"1": 0.136, "2": 0.129, "3": 0.139, "4": 0.146, "5": 0.152, "6": 0.138}, "thermal_diffusivity_at_300_k_mm2_per_s": 0.113, "by_temperature_w_per_m_k": {"100 K": 0.126, "150 K": 0.134, "200 K": 0.137, "250 K": 0.139, "300 K": 0.14, "400 K": 0.141, "500 K": 0.142, "600 K": 0.142}}, "minimum_thermal_conductivity": {"method": "Cahill and Pohl's formula, for comparison, with the speeds of sound from Voigt's averages of VASP's r²SCAN+rVV10 elastic constants. For those a learned potential proposed how the ions follow a strain.", "known_error": "It reads high. For about 35 chalcogenides, the value at 300 K was a median 1.3 times the measured one, and 1.1 to 2.1 for eight in ten. Such cells' Young's moduli average about 14% under the measured ones, so the speeds are probably a little low.", "longitudinal_and_transverse_speeds_km_per_s": [2.24, 1.22], "at_300_k_w_per_m_k": 0.26, "at_high_temperature_w_per_m_k": 0.26}, "thermodynamics": {"method": "Our harmonic sums over the same r²SCAN+rVV10 modes of our DFT code, at constant volume.", "known_error": "They weren't checked against measurements. They leave out anharmonicity, expansion, the glass transition and the configurational entropy.", "heat_capacity_j_per_g_k": {"100 K": 0.201, "150 K": 0.239, "200 K": 0.257, "250 K": 0.267, "300 K": 0.273, "400 K": 0.279, "500 K": 0.282, "600 K": 0.284}, "vibrational_entropy_at_300_k_j_per_k_and_mole_of_atoms": 41.8, "zero_point_energy_mev_per_atom": 26.3}, "vibrations": {"method": "Our sums over the same harmonic r²SCAN+rVV10 modes and Allen–Feldman diffusivities of our DFT code, with the cells pooled. A participation ratio is 1 where all atoms share a mode's energy equally.", "known_error": "They weren't checked against measurements. In four cells of various glasses, VASP's wavenumbers agreed within about 5 cm⁻¹ (root mean square). So small a cell describes the lowest band poorly, and overstates a localised mode's participation ratio.", "columns": ["per cent of the modes", "their mean diffusivity in mm²/s", "per cent of the conductivity at 300 K", "their mean participation ratio at Γ", "per cent of the infrared intensity at Γ, by the Born charges of every cell"], "by_wavenumber_per_cm": {"0 to 20": [2.6, 0.473, 11.4, 0.36, 0.2], "20 to 40": [9.1, 0.277, 23.4, 0.42, 1.0], "40 to 60": [11.0, 0.201, 20.5, 0.43, 1.9], "60 to 80": [12.3, 0.152, 17.3, 0.45, 2.6], "80 to 100": [10.7, 0.116, 11.4, 0.42, 3.5], "100 to 120": [6.9, 0.078, 4.9, 0.35, 2.9], "120 to 140": [4.0, 0.047, 1.7, 0.23, 2.1], "140 to 160": [3.3, 0.02, 0.6, 0.13, 3.6], "160 to 180": [4.5, 0.017, 0.7, 0.11, 3.7], "180 to 200": [4.6, 0.012, 0.5, 0.11, 3.6], "200 to 220": [4.4, 0.014, 0.5, 0.09, 6.0], "220 to 240": [5.6, 0.018, 0.8, 0.1, 14.9], "240 to 260": [5.8, 0.047, 2.2, 0.16, 25.3], "260 to 280": [5.2, 0.046, 1.9, 0.17, 13.3], "280 to 300": [5.8, 0.027, 1.3, 0.16, 8.2], "300 to 320": [4.3, 0.025, 0.8, 0.11, 6.9], "320 to 340": [0.1, 0.005, 0.0, 0.06, 0.2]}}, "dielectric_response": {"method": "Perturbation theory in r²SCAN+rVV10 by our DFT code, on one shifted k-point, with the ions' part from the harmonic modes at Γ. One soft mode can dominate that part in a cell, so these are medians over every cell.", "known_error": "These weren't checked against measurements, and defect levels in a quenched cell's gap can inflate them. In 99 chalcogenide cells the electronic constant was a median 6% above that of a method in VASP, and the static one 9%. In cells 5 and 6, the program warned that the k-points may be too few for this response.", "electronic_dielectric_constant": 8.14, "static_dielectric_constant": 12.7, "mean_born_charges_e": {"Ge": 2.36, "Se": -1.33, "Te": -0.24}}, "run_times": ["r²SCAN+rVV10 relaxation, perturbation theory with a field and Allen–Feldman sums in our DFT code, 6 runs (100 atoms): 1,118 to 3,576 s each on 16 vCPUs (AMD EPYC)."]}